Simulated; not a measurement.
{"formula": "Rb2CaMnI6", "space_group": "R-3", "property": "relaxed structure and formation energy", "method": {"name": "r²SCAN+U+rVV10 (U = 1.7 eV on Mn)", "program": "our DFT code", "known_error": "On oxides and halides with a U in our tests, it missed measured formation enthalpies by 0.03 eV per atom and volumes by 2% on average. Its competing phases and elements may have used any of our builds. Put on one zero, their energies agreed within 0.13 meV per atom in nine of ten, but about one magnetic run in fifty ended in another state."}, "notes": ["A learned potential took the relaxation's first steps, and DFT finished it. No distortion of lower symmetry was looked for, except any that an order of spins or orbitals brings, so the crystal may be unstable against one.", "The values with spin–orbit coupling rest on a further run, with no atom moved and the spins started along c. All the others leave it out. In our tests on six compounds, our DFT code and VASP differed by 0.01 eV per atom on average in the coupling's effect on the formation energy.", "The hull is built from a list of measured and predicted phases of these elements, in the same method. Most of those were relaxed by a learned potential and then loosely by DFT, which in a few left the potential's cell as it was.", "The energies of the metals with a U, and of O₂, F₂ and Cl₂, each have a shift that is fitted to measured formation enthalpies.", "The formation energy is relative to bcc Rb, fcc Ca, Mn's fitted energy and solid I₂.", "Our list of phases has no other structure of this formula, so none was compared.", "Its gap is called direct or indirect in the zone of the magnetic cell, which is twice as large as the crystal's primitive cell and folds its bands.", "In our tests on five chlorides and bromides, the gap in r²SCAN with a U was up to 1.5 eV too narrow.", "With spin–orbit coupling a gap in r²SCAN+U+rVV10 is usually too narrow, so it needn't be nearer the real one than the gap without.", "r²SCAN+U+rVV10 can choose the wrong magnetic order, or give one to a crystal that really has none."], "caution": "Some of these results are doubtful; see the notes after them.", "values": {"formation_energy_eV_per_atom": -1.47, "energy_above_hull_meV_per_atom": 39, "band_gap_eV": 3.61, "gap_is_direct": false, "least_direct_gap_eV": 3.64, "density_g_per_cm3": 4.2, "volume_Å3_per_atom": 40.63, "magnetic_order": "antiferromagnetic", "kind_of_order_is_decided_in_this_method": true, "net_moment_μB_per_formula_unit": 0.0, "formation_energy_with_spin_orbit_eV_per_atom": -1.453, "band_gap_with_spin_orbit_eV": 3.44, "dimensions_of_bonding": 3, "is_polar": false, "nearest_neighbours_Å": {"Mn–I": 2.91, "Ca–I": 3.09, "Rb–I": 3.62}, "neighbours": {"Rb": "9 I (3 at 3.62, 3 at 4.04 and 3 at 4.26 Å) [3 more I at 4.80 Å]", "Ca": "6 I at 3.09 Å [CaI₆ octahedron, angles 87 to 93°]", "Mn": "6 I at 2.91 Å [MnI₆ octahedron]", "I": "1 Mn at 2.91 Å, 1 Ca at 3.09 Å and 3 Rb (1 at 3.62, 1 at 4.04 and 1 at 4.26 Å)"}, "lowest_mixture_of_other_formulas": [{"formula": "RbCaI3", "space_group": "Pnma", "share_of_atoms": 0.5, "formation_energy_eV_per_atom": -1.82, "structure_is_from": "the Materials Project"}, {"formula": "Rb2MnI4", "space_group": "P2_1", "share_of_atoms": 0.35, "formation_energy_eV_per_atom": -1.347, "structure_is_by_analogy": true}, {"formula": "MnI2", "space_group": "P-3m1", "share_of_atoms": 0.15, "formation_energy_eV_per_atom": -0.848, "structure_is_from": "the Materials Project"}], "energy_above_that_mixture_meV_per_atom": 39}, "structure": {"cell": {"a": 8.417, "c": 19.867}, "sites": [["Rb", "6c", 0, 0, 0.2545], ["Ca", "3a", 0, 0, 0], ["Mn", "3b", 0, 0, 0.5], ["I", "18f", 0.0131, 0.4367, 0.2487]], "relaxed_in": "r²SCAN+U+rVV10 (U = 1.7 eV on Mn)", "before_relaxation": {"source": "a calculated one from the Alexandria database", "space_group": "R-3", "cell": {"a": 8.501, "c": 20.291}, "sites": [["Rb", "6c", 0, 0, 0.2571], ["Ca", "3a", 0, 0, 0], ["Mn", "3b", 0, 0, 0.5], ["I", "18f", 0.015, 0.4421, 0.2481]]}}, "notes_on_the_results": {"notes": ["Through its 6 I, Ca shares corners with 6 Mn. Through its 6 I, Mn shares corners with 6 Ca. That count leaves out Rb.", "The spins lie 8.2 Å or more apart and hardly couple, so they would be paramagnetic at all but the lowest temperatures.", "Occupations of the d shells' natural orbitals, out of 1 for each spin, with U = 1.7 eV on Mn: Mn, majority 1.00 × 5 and minority 0.10 × 2, 0.02 × 3.", "Its band edges weren't searched for again with spin–orbit coupling, so its gap with that may be too wide."]}, "run_times": {"relaxation_and_ground_state": ["The learned potential PET-OMat, first guess at the structure, which DFT may not use (10 atoms): 8 s on 4 vCPUs (AMD EPYC).", "Our DFT code, r²SCAN+U+rVV10 single point, 3 runs (10 atoms, spin-polarised): from 14 s (3×3×3 k-mesh) to 17 s (32 k-points, light settings) on 4 vCPUs (Intel Xeon), summing to 45 s.", "Our DFT code, r²SCAN+U+rVV10 single point, 3 runs (20 atoms, spin-polarised, light settings): from 9 s (16 k-points) to 14 s (8 k-points) on 16 vCPUs (Intel Xeon), summing to 36 s.", "Our DFT code, r²SCAN+U+rVV10 relaxation, 3 runs (spin-polarised): from 13 s (10 atoms, 3×3×3 k-mesh, 6 steps) to 20 s (20 atoms, 49 k-points, 2 steps) on 16 vCPUs (Intel Xeon), summing to 53 s.", "Our DFT code, r²SCAN+U+rVV10 single point with band energies, 3 runs (20 atoms, spin-polarised): from 24 s (16 k-points, bands at 8 k-points) to 63 s (49 k-points, bands at 40 k-points) on 16 vCPUs (Intel Xeon), summing to 2.4 min.", "Our DFT code, r²SCAN+U+rVV10+SOC single point with band energies (20 atoms, 16 k-points, bands at 8 k-points): 52 s on 16 vCPUs (Intel Xeon).", "Together these used 80 vCPU-minutes."]}}